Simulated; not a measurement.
{"formula": "LiRu2Ga3", "space_group": "Cmmm", "property": "orbital make-up of the electronic states", "method": {"name": "r²SCAN, with Löwdin's projections of the states", "program": "our DFT code", "known_error": "In our tests on 61 crystals, our DFT code and VASP agreed within 0.05 eV on a centre and 1 point on a share nine times in ten, but another choice of orbitals often changes a share by 10 to 60% of itself, and typically moves a centre by 0.1 eV, or by 0.3 for an early metal's d and 0.7 for a metal's p."}, "notes": ["Our DFT code projects the states on free atoms' orbitals, made orthogonal by Löwdin's method, and our own script averages over energy, so counts and shares are approximate.", "A shell's centre is the mean energy of the middle 80% of its filled states, over all its element's atoms, and its marks are the means around their 10% and 90% points. Its count includes its share of the bonds, so a formally empty shell has one too.", "Energies are from the Fermi level, and states are counted down to −12 eV, or −17 for Ga 4s and Ga 4p. A shell may have gaps between its marks, so its centre is a mean and needn't be a level. Weight in a distant band can pull a mark far out, and the centre too.", "Densities of states are of both spins, and are converged to about 5%, except beside narrow peaks and in dips. Those at the Fermi level are averaged over about 0.1 eV, so beside a steep edge they take in its tail.", "The rest of the states lies in shells that aren't named, such as most elements' outer s, or in no orbital, as between the atoms. Most metals' empty p shells aren't projected on, so their neighbours' counts and shares take in part of that weight."], "values": {"filled_shells": {"Ru 4d": {"electrons_per_atom": 7.6, "centre_eV": -2.4, "lower_mark_eV": -5.2, "upper_mark_eV": -0.8}, "Ga 4s": {"electrons_per_atom": 1.0, "centre_eV": -7.51, "lower_mark_eV": -9.7, "upper_mark_eV": -4.5}, "Ga 4p": {"electrons_per_atom": 2.1, "centre_eV": -4.02, "lower_mark_eV": -8.1, "upper_mark_eV": -1.3}}, "states_at_the_fermi_level_per_eV_per_atom": 0.32, "mean_states_per_eV_per_atom_in_ranges_from_the_fermi_level": {"−1.5 to 0 eV": 0.59, "−0.3 to 0 eV": 0.28, "0 to 0.3 eV": 0.32, "0 to 1.5 eV": 0.36}, "shares_at_the_fermi_level_percent": {"Ru 4d": 62, "Ga 4p": 29, "Ga 4s": 3, "the rest": 7}, "states_at_the_fermi_level_per_eV_per_atom_of_its_element": {"Ru 4d": 0.59, "Ga 4s": 0.017, "Ga 4p": 0.19}}, "structure": {"cell": {"a": 4.208, "b": 12.951, "c": 3.009}, "sites": [["Li", "2a", 0, 0, 0], ["Ru", "4i", 0, 0.3442, 0], ["Ga", "2c", 0.5, 0, 0.5], ["Ga", "4j", 0, 0.177, 0.5]], "relaxed_in": "r²SCAN", "starting_structure": "a calculated one from the Alexandria database"}, "ground_state": {"method": "r²SCAN", "program": "our DFT code", "energy_above_hull_meV_per_atom": 11, "magnetic_order": "none"}, "notes_on_the_results": {"notes": ["Within 1.5 eV of the Fermi level the density of states, per eV and atom and averaged over about 0.1 eV, is highest (0.99) at the lower end of that range. Within 1.5 eV of the Fermi level it is lowest (0.27) at +0.35 eV."]}, "run_times": {"this_property": ["Our DFT code, r²SCAN single point with density of states (6 atoms, 972 k-points, 5,632-point k-mesh for the density of states): 9 s on 16 vCPUs (AMD EPYC)."]}}